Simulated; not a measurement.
{"step": "CH3NHCH2* → CH3NHCH* + H*", "face": "Ru(0001)", "about": "Part of a network of reactions for the thermal atomic layer deposition of Ru on itself. The slab was cut from the crystal at rev-vdW-DF2's lattice (a = 2.711, c = 4.276 Å), and is 6.4 Å thick, with its lowest 50% of atoms held. In rev-vdW-DF2's tests of this slab with Cl, CO and an adatom, a finer k-mesh than the energies' moved an energy of adsorption by up to 0.01 eV (0.5%), a wider cell (where the site was the same) by 0.01 eV (0.6%), and more held layers by 0.07 eV (3.3%), where the percentages are of those energies' mean size.", "method": "Plane-wave PAW DFT in our DFT code. rev-vdW-DF2 made the structures and vibrations, from starts that learned potentials proposed, and r²SCAN+rVV10, optB88-vdW and RPBE are single points on those structures. optB88-vdW is close kin to rev-vdW-DF2, so their agreement shows little, and RPBE has no dispersion, so it binds large fragments too weakly. A star marks what is adsorbed. Each fragment is alone in its cell on a clean face, where a film that grows is crowded and rough. Energies are electronic, with no zero-point energy unless they say so. The slab is Ru64, with its lowest 32 atoms held, in a cell of 1.02 nm² by 25 Å, with a dipole correction. Its k-mesh is 2×2 shifted for structures and 3×3 shifted for energies, which are extrapolated from a Gaussian smearing of 0.2 eV. Each energy had a search for lower electronic states. rev-vdW-DF2's also tested for a magnet, and the other methods have spin only where it found one. Wavenumbers are with the slab held still, so by the reduced mass the stretch of a bond to one of its atoms is too low, by up to about half where that atom is much the lighter. Reactants and products are each at their lowest found, and apart, from runs that aren't among those timed here. Atoms count as bonded within 1.22 times the sum of their covalent radii plus 0.1 Å, and hollows of different stacking aren't told apart.", "search": "The learned potential PET-MAD began 18 scans and 40 guesses with the bonds half made, and refined the lowest, which it also tried at 24 other places. Another learned potential climbed from 32 copies of the lowest tops. DFT tried 3 of the lowest paths, and a lower one may exist. Moves between sites and conformers are taken to be faster than the step. One calculator jumped between all these structures, which is the likely cause of any warning on its trajectory's energy.", "known_errors": ["Against 15 barriers of small molecules on Ru, Rh, Ir and NiAl, derived from measurements (three are those of functionals that match molecular beams, one of them RPBE), the mean absolute error was 0.41 eV (46% of the mean size) in rev-vdW-DF2, 0.50 (55%) in r²SCAN+rVV10, 0.35 (39%) in optB88-vdW and 0.16 (18%) in RPBE. On average rev-vdW-DF2 put the 7 from the gas 0.56 eV (77%) too low, the 5 splittings on the surface 0.29 eV (31%) too low and the 3 recombinations 0.28 eV (22%) too high. In rev-vdW-DF2, 29 differences between them of over 0.2 eV (0.87 on average) were 58% off, and 86% had the right sign. So rev-vdW-DF2 missed our pass mark (0.2 eV and 25%, with differences under 50% off and 85% right in sign). RPBE met it. Trends between faces are barely tested. No measured case had a halogen, a precursor or a large ligand, or was on Mo or a silicide.", "A random 162 steps were searched again on PET-MAD alone, about three times as hard and from another seed. In rev-vdW-DF2 its top was over 0.1 eV lower (about 14% of a typical barrier) in 24, and that much higher in 11. Only 10 of the lower ones were converged saddles that lead to the products, and those were at most 0.5 eV lower.", "As a test of the program alone, VASP made r²SCAN+rVV10 single points on the same structures for 1099 steps of smaller fragments without spin. Its barriers differed from our DFT code's by a mean 0.004 eV (0.6% of their mean size), and by at most 0.03."], "outcome": "The top is a saddle that was converged on DFT's forces, with a negative curvature along its mode. DFT relaxations from its two sides gave the structures before and after it. Those could stop at 0.05 eV/Å, so either may be a shelf and no true minimum.", "top_above_the_reactants_eV": {"rev-vdW-DF2": 0.34, "r²SCAN+rVV10": 0.35, "optB88-vdW": 0.38, "RPBE": 0.38, "range": "0.04 eV, 11% of their mean size (0.04 eV without RPBE)"}, "reaction_energy_eV": {"rev-vdW-DF2": -0.23, "r²SCAN+rVV10": -0.25, "optB88-vdW": -0.19, "RPBE": -0.18, "range": "0.07 eV, 33% of their mean size (0.06 eV without RPBE)", "signs": "agree"}, "rates": {"about": "By transition-state theory, at kT/h over the highest in free energy of the top and the two sides, with no tunnelling, diffusion or count of equivalent paths. Where two fragments meet, a constant is per site, and is to be multiplied by both coverages. The adsorbate's atoms vibrate harmonically on a rigid slab, with imaginary modes and those under 50 cm⁻¹ raised to that, which understates the entropy of what is loosely bound.", "°C": [200, 300, 400], "forward": {"rev-vdW-DF2_zero_point_change_to_the_top_eV": -0.12, "rev-vdW-DF2_prefactor_over_the_top_at_300_°C_per_s": "6.8e+12", "log10_rate_constant_per_s": {"rev-vdW-DF2": [10.5, 10.9, 11.3], "r²SCAN+rVV10": [10.4, 10.9, 11.2], "optB88-vdW": [10.0, 10.6, 11.0], "RPBE": [10.1, 10.6, 11.0], "range": [0.5, 0.3, 0.3], "range_without_RPBE": [0.5, 0.3, 0.3]}}, "backward": {"rev-vdW-DF2_zero_point_change_to_the_top_eV": 0.01, "rev-vdW-DF2_prefactor_over_the_top_at_300_°C_per_s": "1.0e+13", "log10_rate_constant_per_s": {"rev-vdW-DF2": [6.8, 8.0, 8.7], "r²SCAN+rVV10": [6.6, 7.7, 8.6], "optB88-vdW": [6.9, 8.0, 8.7], "RPBE": [7.0, 8.1, 8.8], "range": [0.4, 0.4, 0.2], "range_without_RPBE": [0.3, 0.3, 0.1]}}}, "in_rev-vdW-DF2": {"apart": {"CH3NHCH2*": "C to 2 Ru; H to 1 Ru; N to 1 Ru", "CH3NHCH*": "C to 2 Ru; N to 1 Ru", "H*": "H to 3 Ru"}, "along_the_path": {"before": {"eV_against_the_top_on_the_structures_mesh": -0.29, "parting_C1–H2_Å": 1.15, "bonded": "C to 2 Ru; H to 1 Ru; N to 1 Ru"}, "top": {"eV_against_the_top_on_the_structures_mesh": 0.0, "parting_C1–H2_Å": 1.59, "bonded": "C to 2 Ru; H to 1 Ru; N to 1 Ru"}, "after": {"eV_against_the_top_on_the_structures_mesh": -0.57, "parting_C1–H2_Å": 2.96, "bonded": "C to 2 Ru; H to 3 Ru; N to 1 Ru"}}, "at_the_top": {"bonds_to_the_slab_Å": {"C1–Ru(s)": [2.11, 2.14], "H2–Ru(s)": [1.67], "N4–Ru(s)": [2.16]}, "own_bonds_Å": {"C1–H3": 1.11, "C1–N4": 1.48, "N4–H5": 1.03, "N4–C6": 1.48, "C6–H7": 1.1, "C6–H8": 1.1, "C6–H9": 1.1}, "bader_charge_e": -0.26, "bader_charges_e": {"C1": -0.01, "H2": -0.06, "H3": 0.04, "N4": -0.96, "H5": 0.37, "C6": 0.3, "H7": 0.01, "H8": 0.03, "H9": 0.03}, "work_function_eV": {"clean": 5.3, "with_it": 4.37}, "d_band_centre_of_the_bonded_atoms_when_clean_eV": -1.46, "largest_move_of_a_slab_atom_Å": 0.09, "wavenumbers_cm-1": "826i 100 140 222 235 278 392 420 534 572 833 911 933 1035 1107 1113 1205 1353 1383 1421 1435 1838 2903 2910 2975 3035 3286", "structure_Å": "C1 0.00 0.00 1.69; H2 1.53 -0.42 1.75; H3 -0.20 -0.66 2.56; N4 0.04 1.42 2.09; H5 0.97 1.67 2.46; C6 -1.00 1.84 3.05; H7 -0.89 1.27 3.99; H8 -0.90 2.91 3.24; H9 -1.99 1.64 2.61; Ru(s) -1.32 -0.31 0.08; Ru(s) 1.38 -0.32 0.09; Ru(s) 0.02 2.08 0.03"}}, "run_times": ["a search for a fragment's poses with the learned potential PET-MAD (73 atoms): 327 s on 16 vCPUs (AMD EPYC).", "a search for a step's saddles with the learned potential PET-MAD (73 atoms): 377 s on 16 vCPUs (Intel Xeon).", "rev-vdW-DF2 search for a saddle and its ends in our DFT code, with the learned potential PET-MAD choosing the steps (73 atoms): 2,093 s on 16 vCPUs (Intel Xeon).", "rev-vdW-DF2 relaxation of a slab in our DFT code (64 atoms): 29 s on 16 vCPUs (AMD EPYC).", "rev-vdW-DF2 single point on a slab in our DFT code, with a search for lower electronic states, 3 runs (64 to 73 atoms): 18 to 961 s each on 16 vCPUs (AMD EPYC, Intel Xeon).", "r²SCAN+rVV10 single point on a slab in our DFT code, with a search for lower electronic states, 2 runs (64 to 73 atoms): 115 to 598 s each on 16 vCPUs (AMD EPYC, Intel Xeon).", "optB88-vdW single point on a slab in our DFT code, with a search for lower electronic states, 2 runs (64 to 73 atoms): 35 to 269 s each on 16 vCPUs (AMD EPYC, Intel Xeon).", "RPBE single point on a slab in our DFT code, with a search for lower electronic states, 2 runs (64 to 73 atoms): 31 to 49 s each on 16 vCPUs (AMD EPYC).", "searches for saddles and their ends with a learned potential, and not DFT (73 atoms): 25 s on one shared H100.", "rev-vdW-DF2 force constants of an adsorbate by finite differences in our DFT code, 2 runs (73 atoms): 604 to 1,072 s each on 16 vCPUs (Intel Xeon)."]}